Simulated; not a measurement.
{"formula": "RbCuTe", "space_group": "C2/m", "property": "relaxed structure and formation energy", "method": {"name": "r²SCAN+rVV10", "program": "dft"}, "notes": ["A learned potential took the relaxation's first steps, and DFT finished it. No distortion of lower symmetry was looked for, except any that an order of spins or orbitals brings, so the crystal may be unstable against one.", "The values with spin–orbit coupling rest on a further run, with no atom moved. All the others leave it out.", "The hull is built from a list of measured and predicted phases of these elements, in the same method. Most of those were relaxed by a learned potential and then loosely by DFT, which in a few left the potential's cell as it was.", "In our tests the cohesive energies of 22 transition metals missed by 0.4 eV per atom on average, and a compound carries its elements' errors in proportion.", "The formation energy is relative to bcc Rb, fcc Cu and trigonal Te.", "r²SCAN+rVV10 puts Cu's and Ag's filled d levels too high, so such a compound's gap is typically 0.6 to 1.1 eV too narrow, and can close."], "values": {"formation_energy_eV_per_atom": -0.686, "energy_above_hull_meV_per_atom": 3, "cohesive_energy_eV_per_atom": 3.17, "band_gap_eV": 0.91, "gap_is_direct": false, "least_direct_gap_eV": 1.02, "density_g_per_cm3": 4.87, "volume_Å3_per_atom": 31.43, "magnetic_order": "none", "formation_energy_with_spin_orbit_eV_per_atom": -0.679, "band_gap_with_spin_orbit_eV": 0.91, "least_direct_gap_with_spin_orbit_eV": 1.0, "dimensions_of_bonding": 3, "is_polar": false, "nearest_neighbours_Å": {"Cu–Cu": 2.5, "Cu–Te": 2.57, "Rb–Cu": 3.25}, "neighbours": {"Rb": "4 Cu (1 at 3.25, 2 at 3.82 and 1 at 3.97 Å), 7 Te at 3.70 to 4.11 Å and 4 Rb (1 at 4.11, 1 at 4.21 and 2 at 4.33 Å) [1 more Cu at 4.29 Å]", "Cu": "2 Cu at 2.50 Å, 3 Te (2 at 2.57 and 1 at 2.61 Å) and 4 Rb (1 at 3.25, 2 at 3.82 and 1 at 3.97 Å)", "Te": "3 Cu (2 at 2.57 and 1 at 2.61 Å) and 7 Rb at 3.70 to 4.11 Å"}, "lowest_mixture_of_other_formulas": [{"formula": "Rb2Te2", "space_group": "Pbam", "share_of_atoms": 0.667, "formation_energy_eV_per_atom": -1.033, "structure_is_from": "the Materials Project"}, {"formula": "Cu", "share_of_atoms": 0.333}], "energy_above_that_mixture_meV_per_atom": 3}, "structure": {"cell": {"a": 13.83, "b": 4.334, "c": 6.434, "beta": 102.01}, "sites": [["Rb", "4i", 0.0975, 0, 0.299], ["Cu", "4i", 0.218, 0, 0.9151], ["Te", "4i", 0.3726, 0, 0.2264]], "relaxed_in": "r²SCAN+rVV10", "before_relaxation": {"source": "a calculated one from the Open Quantum Materials Database", "space_group": "C2/m", "cell": {"a": 13.989, "b": 4.387, "c": 6.638, "beta": 102.97}, "sites": [["Rb", "4i", 0.0991, 0, 0.3041], ["Cu", "4i", 0.2167, 0, 0.9167], ["Te", "4i", 0.3724, 0, 0.2279]]}}, "notes_on_the_results": {"notes": ["Through its 3 Te, Cu shares edges with 2 Cu, and corners with 2 Cu (Cu–Te–Cu 115°). That count leaves out Rb.", "Another structure of this formula, one built by analogy with a form of KCuTe, in space group P6_3/mmc, lies 8 meV per atom above the crystal.", "The relaxed crystal is itself among the listed phases, one from OQMD.", "No moments survive from a start with parallel spins.", "The band gap is indirect, from the zone-boundary point k = (1, 0, 0) to Γ. The least direct gap lies at Γ. Here k is in the reciprocal axes of the conventional cell."], "on_the_method": {"known_error": "On compounds with a large volume per atom in our tests, it missed measured formation enthalpies by 0.06 eV per atom and volumes by 1.7% on average. Its competing phases and elements may have used any of our builds. Put on one zero, their energies agreed within 0.13 meV per atom in nine of ten, but about one magnetic run in fifty ended in another state."}}, "run_times": {"relaxation_and_ground_state": ["The learned potential PET-MAD, first guess at the structure, which DFT may not use (6 atoms): 26 s on 4 vCPUs (AMD EPYC).", "r²SCAN+rVV10 single point, 4 runs (6 atoms): from 11 s (72 k-points) to 25 s (288 k-points) on 4 vCPUs (Intel Xeon), summing to 73 s.", "r²SCAN+rVV10 relaxation (6 atoms, 120 k-points, 5 steps): 10 s on 16 vCPUs (Intel Xeon).", "r²SCAN+rVV10 single point with band energies (6 atoms, 135 k-points, bands at 207 k-points): 11 s on 16 vCPUs (Intel Xeon).", "r²SCAN+rVV10 single point with band energies (6 atoms, 135 k-points, bands at 10 k-points): 12 s on 4 vCPUs (Intel Xeon).", "r²SCAN+rVV10+SOC single point with band energies (6 atoms, 72 k-points, bands at 12 k-points): 12 s on 16 vCPUs (Intel Xeon).", "Together these used 16 vCPU-minutes."]}}